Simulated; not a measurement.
{"series": "added F, on bare Ag(111)", "what_changes": "the coverage", "about": "These values are gathered from the members' own records, and the series may have further members that aren't given here. A pair of members is compared in the methods that have both. The methods disagree on it if two put it in opposite orders, each by more than any stated margin, and it's otherwise too close to tell if one is within that margin. Signs are counted likewise. A percentage is null where the mean size is within the margin. Agreement between methods doesn't show that they're right.", "quantities": [{"quantity": "the mean energy of 1/2 F₂(g) → F(surface), in eV", "methods_and_checks": ["r²SCAN+rVV10, on the lowest structures that a search on learned potentials and DFT's relaxations found. A mean or a change counts from the starting surface. RPBE and rev-vdW-DF2 are single points on the r²SCAN+rVV10 structures and lattice, and of those only rev-vdW-DF2 has dispersion. The cell keeps the untreated lattice, so a modified layer can be strained. Energies have no zero-point, thermal or spin–orbit terms, and none is a barrier. Against measurements, r²SCAN+rVV10 overbound atoms on metals by a mean 12% of their bonds (28% for halogens), where RPBE erred by 5%, and its shifts of levels were off by 38%. Both missed our marks."], "members": [{"member": "1.2 per nm², or 1/12 for each (1×1) cell of the unreconstructed face", "note": "The added atoms lie on the surface, and break none of its back bonds.", "r²SCAN+rVV10": -2.92, "RPBE": -2.24, "rev-vdW-DF2": -2.55}, {"member": "3.5 per nm², or 1/4 for each (1×1) cell of the unreconstructed face", "note": "The added atoms lie on the surface, and break none of its back bonds.", "r²SCAN+rVV10": -2.9, "RPBE": -2.22, "rev-vdW-DF2": -2.53}, {"member": "4.6 per nm², or 1/3 for each (1×1) cell of the unreconstructed face", "note": "The added atoms lie on the surface, and break none of its back bonds.", "r²SCAN+rVV10": -2.88, "RPBE": -2.21, "rev-vdW-DF2": -2.52}, {"member": "6.9 per nm², or 1/2 for each (1×1) cell of the unreconstructed face", "note": "The added atoms lie on the surface, and break none of its back bonds.", "r²SCAN+rVV10": -2.75, "RPBE": -2.06, "rev-vdW-DF2": -2.39}, {"member": "10.4 per nm², or 3/4 for each (1×1) cell of the unreconstructed face", "note": "Back bonds broken in the cell: 11. Added atoms that lie beneath a neighbour: 2. Atoms other than H, N, O, S and halogens that lie over 1.2 Å from the starting places that they best match: 2 Ag (up to 2.4 Å; 2 lifted by over 1.5 Å, and at most 2.2).", "r²SCAN+rVV10": -2.62, "RPBE": -1.99, "rev-vdW-DF2": -2.27}, {"member": "13.9 per nm², or 1 for each (1×1) cell of the unreconstructed face", "note": "Back bonds broken in the cell: 29. Added atoms that lie beneath a neighbour: 4. Atoms other than H, N, O, S and halogens that lie over 1.2 Å from the starting places that they best match: 6 Ag (up to 4.1 Å; 5 lifted by over 1.5 Å, and at most 2.3). New bonds among the surface's own atoms: 3 Ag–Ag.", "r²SCAN+rVV10": -2.55, "RPBE": -1.96, "rev-vdW-DF2": -2.21}, {"member": "20.8 per nm², or 3/2 for each (1×1) cell of the unreconstructed face", "note": "Back bonds broken in the cell: 72. Added atoms that lie beneath a neighbour: 12. Atoms other than H, N, O, S and halogens that lie over 1.2 Å from the starting places that they best match: 24 Ag (up to 2.1 Å). With so many moved, another matching of the atoms could give far fewer broken and new bonds. New bonds among the surface's own atoms: 36 Ag–Ag. The added atoms have parted a group of 24 of its own atoms from the rest, so which atom came from where is unsure.", "r²SCAN+rVV10": -2.61, "RPBE": -1.89, "rev-vdW-DF2": -2.23}, {"member": "27.8 per nm², or 2 for each (1×1) cell of the unreconstructed face", "note": "Back bonds broken in the cell: 82. Added atoms that lie beneath a neighbour: 21. Atoms other than H, N, O, S and halogens that lie over 1.2 Å from the starting places that they best match: 24 Ag (up to 3.7 Å; 7 lifted by over 1.5 Å, and at most 3.5). With so many moved, another matching of the atoms could give far fewer broken and new bonds. New bonds among the surface's own atoms: 20 Ag–Ag. The added atoms have parted a group of 24 of its own atoms from the rest, so which atom came from where is unsure.", "r²SCAN+rVV10": -2.53, "RPBE": -1.88, "rev-vdW-DF2": -2.17}], "agreement": {"margin": 0.03, "all methods": {"on_each_member's_sign": {"agree": 8, "disagree": 0}, "on_each_pair's_order": {"agree": 20, "disagree": 1, "too_close_to_tell": 7}}, "RPBE against r²SCAN+rVV10": {"on_each_member's_sign": {"agree": 8, "disagree": 0}, "on_each_pair's_order": {"agree": 20, "disagree": 1, "too_close_to_tell": 7}, "mean_difference": 0.664, "mean_absolute_difference_as_percent_of_the_mean_size": 24.4, "mean_absolute_difference_in_changes_between_members_as_percent_of_their_mean_size": 24.2}, "rev-vdW-DF2 against r²SCAN+rVV10": {"on_each_member's_sign": {"agree": 8, "disagree": 0}, "on_each_pair's_order": {"agree": 22, "disagree": 0, "too_close_to_tell": 6}, "mean_difference": 0.361, "mean_absolute_difference_as_percent_of_the_mean_size": 13.3, "mean_absolute_difference_in_changes_between_members_as_percent_of_their_mean_size": 7.6}}}, {"quantity": "the change of the work function, in eV", "methods_and_checks": [{"for": ["1.2 per nm², or 1/12 for each (1×1) cell of the unreconstructed face", "3.5 per nm², or 1/4 for each (1×1) cell of the unreconstructed face", "4.6 per nm², or 1/3 for each (1×1) cell of the unreconstructed face", "6.9 per nm², or 1/2 for each (1×1) cell of the unreconstructed face"], "about": "r²SCAN+rVV10, on the lowest structures that a search on learned potentials and DFT's relaxations found. A mean or a change counts from the starting surface. RPBE and rev-vdW-DF2 are single points on the r²SCAN+rVV10 structures and lattice, and of those only rev-vdW-DF2 has dispersion. The cell keeps the untreated lattice, so a modified layer can be strained. Energies have no zero-point, thermal or spin–orbit terms, and none is a barrier. Against measurements, r²SCAN+rVV10 overbound atoms on metals by a mean 12% of their bonds (28% for halogens), where RPBE erred by 5%, and its shifts of levels were off by 38%. Both missed our marks."}, {"for": ["10.4 per nm², or 3/4 for each (1×1) cell of the unreconstructed face", "13.9 per nm², or 1 for each (1×1) cell of the unreconstructed face", "20.8 per nm², or 3/2 for each (1×1) cell of the unreconstructed face", "27.8 per nm², or 2 for each (1×1) cell of the unreconstructed face"], "about": "r²SCAN+rVV10, on the lowest structures that a search on learned potentials and DFT's relaxations found. A mean or a change counts from the starting surface. RPBE and rev-vdW-DF2 are single points on the r²SCAN+rVV10 structures and lattice, and of those only rev-vdW-DF2 has dispersion. The cell keeps the untreated lattice, so a modified layer can be strained. Energies have no zero-point, thermal or spin–orbit terms, and none is a barrier. Against measurements, r²SCAN+rVV10 overbound atoms on metals by a mean 12% of their bonds (28% for halogens), where RPBE erred by 5%, and its shifts of levels were off by 38%. Both missed our marks. A rebuilt layer's shift of levels depends on the structure that its search ended in, which all the methods share. In 76 such layers a second search moved it by a mean 22% (0.24 eV) in r²SCAN+rVV10, and by up to 2 eV, with a change of sign. It moved 78 plain overlayers' shifts by a mean 4%, and seven of those by 0.05 to 0.5 eV."}], "members": [{"member": "1.2 per nm², or 1/12 for each (1×1) cell of the unreconstructed face", "r²SCAN+rVV10": 0.34, "RPBE": 0.34, "rev-vdW-DF2": 0.34}, {"member": "3.5 per nm², or 1/4 for each (1×1) cell of the unreconstructed face", "r²SCAN+rVV10": 1.07, "RPBE": 1.06, "rev-vdW-DF2": 1.06}, {"member": "4.6 per nm², or 1/3 for each (1×1) cell of the unreconstructed face", "r²SCAN+rVV10": 1.45, "RPBE": 1.44, "rev-vdW-DF2": 1.42}, {"member": "6.9 per nm², or 1/2 for each (1×1) cell of the unreconstructed face", "r²SCAN+rVV10": 2.52, "RPBE": 2.43, "rev-vdW-DF2": 2.38}, {"member": "10.4 per nm², or 3/4 for each (1×1) cell of the unreconstructed face", "r²SCAN+rVV10": 1.79, "RPBE": 1.72, "rev-vdW-DF2": 1.68}, {"member": "13.9 per nm², or 1 for each (1×1) cell of the unreconstructed face", "r²SCAN+rVV10": 1.07, "RPBE": 1.06, "rev-vdW-DF2": 1.05}, {"member": "20.8 per nm², or 3/2 for each (1×1) cell of the unreconstructed face", "r²SCAN+rVV10": 2.51, "RPBE": 2.42, "rev-vdW-DF2": 2.37}, {"member": "27.8 per nm², or 2 for each (1×1) cell of the unreconstructed face", "r²SCAN+rVV10": 1.28, "RPBE": 1.24, "rev-vdW-DF2": 1.21}], "agreement": {"margin": 0.03, "all methods": {"on_each_member's_sign": {"agree": 8, "disagree": 0}, "on_each_pair's_order": {"agree": 26, "disagree": 0, "too_close_to_tell": 2}}, "RPBE against r²SCAN+rVV10": {"on_each_member's_sign": {"agree": 8, "disagree": 0}, "on_each_pair's_order": {"agree": 26, "disagree": 0, "too_close_to_tell": 2}, "mean_difference": -0.04, "mean_absolute_difference_as_percent_of_the_mean_size": 2.7, "mean_absolute_difference_in_changes_between_members_as_percent_of_their_mean_size": 5.0}, "rev-vdW-DF2 against r²SCAN+rVV10": {"on_each_member's_sign": {"agree": 8, "disagree": 0}, "on_each_pair's_order": {"agree": 26, "disagree": 0, "too_close_to_tell": 2}, "mean_difference": -0.065, "mean_absolute_difference_as_percent_of_the_mean_size": 4.3, "mean_absolute_difference_in_changes_between_members_as_percent_of_their_mean_size": 7.8}}}, {"quantity": "the energy to take off Ag(g), in eV", "methods_and_checks": ["r²SCAN+rVV10. Each value is one local removal from the lowest structure that a search found, with ligands from within 5 Å. What stays behind was only relaxed, so a value is an upper bound, and can jump by several eV between members with the atom that was within reach and how well its hole heals. All the methods share those structures, so their agreement doesn't make such a jump a trend in etching. None has been checked against a measurement. RPBE and rev-vdW-DF2 are single points on the r²SCAN+rVV10 structures and lattice, and of those only rev-vdW-DF2 has dispersion. The cell keeps the untreated lattice, so a modified layer can be strained. Energies have no zero-point, thermal or spin–orbit terms, and none is a barrier."], "members": [{"member": "1.2 per nm², or 1/12 for each (1×1) cell of the unreconstructed face", "note": "Bonds cut: 9 Ag–Ag and 1 Ag–F.", "r²SCAN+rVV10": 3.8, "RPBE": 2.28, "rev-vdW-DF2": 3.27}, {"member": "3.5 per nm², or 1/4 for each (1×1) cell of the unreconstructed face", "note": "Bonds cut: 9 Ag–Ag and 1 Ag–F.", "r²SCAN+rVV10": 3.67, "RPBE": 2.09, "rev-vdW-DF2": 3.14}, {"member": "4.6 per nm², or 1/3 for each (1×1) cell of the unreconstructed face", "note": "Bonds cut: 9 Ag–Ag and 1 Ag–F.", "r²SCAN+rVV10": 3.67, "RPBE": 2.06, "rev-vdW-DF2": 3.13}, {"member": "6.9 per nm², or 1/2 for each (1×1) cell of the unreconstructed face", "note": "Bonds cut: 9 Ag–Ag and 2 Ag–F.", "r²SCAN+rVV10": 3.44, "RPBE": 1.93, "rev-vdW-DF2": 2.95}, {"member": "10.4 per nm², or 3/4 for each (1×1) cell of the unreconstructed face", "note": "Bonds cut: 3 Ag–Ag and 4 Ag–F.", "r²SCAN+rVV10": 3.44, "RPBE": 1.97, "rev-vdW-DF2": 2.98}, {"member": "13.9 per nm², or 1 for each (1×1) cell of the unreconstructed face", "note": "Bonds cut: 8 Ag–Ag and 3 Ag–F.", "r²SCAN+rVV10": 3.39, "RPBE": 2.05, "rev-vdW-DF2": 2.98}, {"member": "20.8 per nm², or 3/2 for each (1×1) cell of the unreconstructed face", "note": "Bonds cut: 9 Ag–Ag and 2 Ag–F.", "r²SCAN+rVV10": 3.65, "RPBE": 2.07, "rev-vdW-DF2": 3.12}, {"member": "27.8 per nm², or 2 for each (1×1) cell of the unreconstructed face", "note": "Bonds cut: 8 Ag–Ag and 2 Ag–F.", "r²SCAN+rVV10": 3.28, "RPBE": 1.93, "rev-vdW-DF2": 2.81}], "agreement": {"margin": 0.03, "all methods": {"on_each_member's_sign": {"agree": 8, "disagree": 0}, "on_each_pair's_order": {"agree": 19, "disagree": 2, "too_close_to_tell": 7}}, "RPBE against r²SCAN+rVV10": {"on_each_member's_sign": {"agree": 8, "disagree": 0}, "on_each_pair's_order": {"agree": 19, "disagree": 2, "too_close_to_tell": 7}, "mean_difference": -1.5, "mean_absolute_difference_as_percent_of_the_mean_size": 42.2, "mean_absolute_difference_in_changes_between_members_as_percent_of_their_mean_size": 56.9}, "rev-vdW-DF2 against r²SCAN+rVV10": {"on_each_member's_sign": {"agree": 8, "disagree": 0}, "on_each_pair's_order": {"agree": 22, "disagree": 0, "too_close_to_tell": 6}, "mean_difference": -0.495, "mean_absolute_difference_as_percent_of_the_mean_size": 14.0, "mean_absolute_difference_in_changes_between_members_as_percent_of_their_mean_size": 24.9}}}]}